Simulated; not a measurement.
{"formula": "Cu3(SeO3)2F2", "space_group": "C2/m", "property": "lattice thermal conductivity", "of": {"temperature_K": 600}, "method": {"name": "the phonons' Boltzmann equation by relaxation times, with three-phonon and isotope scattering but none by spins, and wave-like tunnelling between branches, on forces from r²SCAN+rVV10", "program": "The DFT code and phono3py 4.13, with our own scripts for the force constants", "known_error": "In our tests near 300 K, some in PBEsol, crystals that were too anharmonic for this method or had imaginary modes came out at 0.3 to 4 times the measured value."}, "notes": ["The crystal is taken as perfectly ordered, and any mixing of its elements on one kind of site, as in a solid solution, would usually lower the conductivity, and greatly if their masses differ widely.", "The forces are those of the antiferromagnetic state that was calculated, at 0 K. Heat that the spins carry is left out, and so is their scattering of phonons. That scattering would lower the lattice's part, above all where the spins are disordered. In our test at 300 K, MnF₂, MnO and MnTe, and NiO and Fe₂O₃ with a U, came out at 0.7 to 1.4 times their measured conductivities, but Cr₂O₃ at 3.4 times.", "An element's sites are numbered in the order in which the structure lists them.", "Wavevectors q are in the reciprocal axes of the conventional cell.", "The remaining notes are on the crystal's structure and ground state.", "r²SCAN binds monovalent Cu in oxides too weakly against divalent Cu and the metal, by about 0.1 eV for each Cu atom in our test against measurement. So it makes Cu₂O unstable against CuO and Cu, though the real one is stable.", "Without a U, the gap in r²SCAN+rVV10 of a compound with moments on an open d shell can be several times too narrow.", "r²SCAN+rVV10 can choose the wrong magnetic order, or give one to a crystal that really has none."], "caution": "Some of these results are doubtful; see the notes after them.", "structure": {"cell": {"a": 8.665, "b": 6.171, "c": 6.677, "beta": 109.04}, "sites": [["Cu", "2a", 0, 0, 0], ["Cu", "4i", 0.4583, 0, 0.2387], ["Se", "4i", 0.1587, 0, 0.6939], ["O", "4i", 0.3513, 0, 0.8562], ["O", "8j", 0.0674, 0.1916, 0.8134], ["F", "4i", 0.3151, 0, 0.393]], "relaxed_in": "r²SCAN+rVV10", "starting_structure": "a calculated one, made by putting other elements into a structure from the Materials Project or the Crystallography Open Database and relaxing it with the learned potential PET-OMat"}, "values": {"conductivity_W_per_m_K": null}, "ground_state": {"method": "r²SCAN+rVV10", "program": "dft", "energy_above_hull_meV_per_atom": 61, "magnetic_order": "antiferromagnetic"}, "notes_on_the_results": {"notes": ["The conductivity isn't settled, since the fitted force constants give imaginary phonons, among them one of 20i cm⁻¹ at q = (1/2, 1/2, 1/2) (in the Brillouin zone of C2/m), with 60% of its kinetic energy on F and 34% on Cu (30% on Cu1), so the crystal may be unstable at 0 K in this method, though the error from the fit or the k-points can be as large in a soft mode.", "With the imaginary modes simply left out, phono3py gives 0.86 W/(m K) at 600 K, as a mean over directions, with principal values from 0.68 to 1.1. That is by relaxation times and tunnelling, and without four-phonon scattering. It may be far off, and counts as no value. In our test in DFT, five real crystals with modes of up to 110i cm⁻¹ came out at 0.3 to 1.9 times their measured conductivities.", "In its harmonic spectrum, by frozen waves, a mode at Γ or on the zone's boundary is too soft, beside the calculation's noise, to be sure of its frequency or that it's real."]}, "run_times": {"this_property": ["Drawing of randomly displaced supercells: 2 s on 4 vCPUs (AMD EPYC).", "r²SCAN+rVV10 single point, 58 runs (spin-polarised): from 24 s (78 atoms, 6 k-points) to 2.5 min (130 atoms, 12 k-points) on 16 vCPUs (AMD EPYC), summing to 58 min.", "PBEsol+U single point, 2 runs (26 atoms, 30 k-points, spin-polarised): 14 to 21 s each on 4 vCPUs (AMD EPYC).", "PBEsol+U single point (26 atoms, 120 k-points, spin-polarised): 18 s on 16 vCPUs (AMD EPYC).", "PBEsol+U search for the lowest filling of the orbitals (26 atoms, 15 k-points, spin-polarised, light settings): 39 s on 4 vCPUs (AMD EPYC).", "PBEsol+U relaxation (26 atoms, 30 k-points, spin-polarised, 11 steps): 23 s on 16 vCPUs (AMD EPYC).", "PBEsol+U single point with band energies, 2 runs (26 atoms, 120 k-points, spin-polarised): 17 s (bands at 36 k-points) and 34 s (bands at 74 k-points) on 16 vCPUs (AMD EPYC).", "PBEsol+U DFPT permittivity and Born charges with their ground state (26 atoms, 48 k-points, further k-points of its own for the field's response, spin-polarised): 1.9 min on 16 vCPUs (AMD EPYC).", "phono3py, harmonic phonons, after a fit of force constants to given forces (13 atoms, 630 q-points): 85 s on 16 vCPUs (AMD EPYC).", "phono3py, phonon Boltzmann transport by relaxation times with three-phonon scattering, after a fit of force constants to given forces (13 atoms, 630 q-points): 4.7 min on 16 vCPUs (AMD EPYC).", "Together these used 18 vCPU-hours."]}}